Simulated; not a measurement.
{"formula": "BaBiBS4", "space_group": "C2/m", "property": "quasiparticle band gap", "method": {"name": "G₀W₀ from r²SCAN, without phonons or spin–orbit coupling, but for the values that name the coupling", "program": "dft", "known_error": "In our tests on nine simple compounds of Tl, Pb or Bi, G₀W₀ from r²SCAN was 0.3 eV too wide on average with spin–orbit coupling."}, "notes": ["For the gap with spin–orbit coupling, each band edge is moved as the coupling moves it in r²SCAN.", "Excitons absorb light below this gap: by some tens of meV in a covalent semiconductor, by up to several tenths of an eV in an oxide, and by 1 to 4 eV where molecular ions or separate groups, such as NO₂⁻ or VO₄³⁻, hold them.", "The DFT code gives the quasiparticle levels, and our own scripts extrapolate them in plane waves and k-points and interpolate them onto a denser mesh of k-points.", "Coordinates of k are in the reciprocal axes of the conventional cell."], "caution": "Some of these results are doubtful; see the notes after them.", "structure": {"cell": {"a": 15.173, "b": 6.269, "c": 7.676, "beta": 101.29}, "sites": [["Ba", "4i", 0.1805, 0, 0.1905], ["Bi", "4i", 0.4515, 0, 0.2419], ["B", "4i", 0.1041, 0, 0.656], ["S", "4i", 0.0348, 0, 0.82], ["S", "4i", 0.3397, 0, 0.9546], ["S", "8j", 0.1395, 0.2477, 0.5708]], "relaxed_in": "r²SCAN", "starting_structure": "a measured one from the Crystallography Open Database"}, "values": {"band_gap_eV": 3.24, "gap_type": "indirect", "valence_top_at": "zone-boundary point k = (1, 0, 0)", "conduction_bottom_at": "zone-boundary point k = (0.5, 0.5, −0.5)", "least_direct_gap_eV": 3.36, "least_direct_gap_at": "zone-boundary point k = (1, 0, 0)", "numerical_error_eV": 0.07, "quasiparticle_weight_at_valence_top": 0.76, "quasiparticle_weight_at_conduction_bottom": 0.79, "gap_between_the_same_states_in_r²SCAN_eV": 2.35, "gap_between_the_same_states_with_bare_exchange_eV": 8.4, "band_gap_with_spin_orbit_eV": 2.92, "conduction_bottom_with_spin_orbit_at": "near k = (0, 0.5, 0.5)", "least_direct_gap_with_spin_orbit_eV": 3.09}, "measured": ["Measured: band gap 2.34 eV (experimental value quoted from Geng et al.)."], "ground_state": {"method": "r²SCAN", "program": "dft", "energy_above_hull_meV_per_atom": 0, "band_gap_eV": 2.34, "band_gap_with_spin_orbit_eV": 2.03, "magnetic_order": "none"}, "notes_on_the_results": {"notes": ["In r²SCAN the conduction-band bottom is at a point near k = (0.28, 0.5, −0.11), where G₀W₀'s band is too near its own bottom to tell which is lower.", "On 18 k-points, with the screening and the empty bands cut off at 100 eV, G₀W₀'s gap is an unconverged 3.14 eV. Extrapolating the mesh, from 9 and 18 points, changes that by 0.00 eV. Extrapolating the basis, by runs with harder PAW files and cutoffs of up to 260 eV on a coarser mesh, and by a remainder that is fitted to higher cutoffs in small cells, changes it by +0.10 eV. An edge lies between the mesh's points, where the correction is interpolated. The numerical error is about ±0.07 eV, mostly from the basis."]}, "run_times": {"this_property": ["G₀W₀@r²SCAN quasiparticle energies with their ground state, 3 runs (14 atoms): from 23 s (4 k-points, 865 bands, 100 eV screening cutoff) to 36 s (4 k-points, 935 bands, 105 eV screening cutoff) on 4 vCPUs (AMD EPYC), summing to 91 s.", "G₀W₀@r²SCAN quasiparticle energies with their ground state, 2 runs (14 atoms): 26 s (18 k-points, 865 bands, 100 eV screening cutoff) and 36 s (4 k-points, 1,783 bands, 165 eV screening cutoff) on 16 vCPUs (AMD EPYC).", "G₀W₀@r²SCAN quasiparticle energies with their ground state (14 atoms, 4 k-points, 3,468 bands, 260 eV screening cutoff): 46 s on 60 vCPUs (AMD EPYC).", "r²SCAN single point with band energies, 2 runs (14 atoms, 30 k-points): 8 s (bands at 8 k-points) and 12 s (bands at 3 k-points) on 4 vCPUs (AMD EPYC).", "r²SCAN+SOC single point with band energies (14 atoms, 30 k-points, with a search for the band edges over many further k-points): 14 s on 16 vCPUs (AMD EPYC).", "Together these used 74 vCPU-minutes."]}}